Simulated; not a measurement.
{"formula": "Cu2Ag4Au5", "space_group": "Pbam", "property": "Mössbauer parameters", "of": {"nucleus": "197Au"}, "method": {"name": "r²SCAN", "program": "dft", "known_error": "Those of linear gold(I) were 11 to 38% too small, and those of square-planar gold(III) up to 1.9 mm/s off, most of all where the measured one is near zero."}, "notes": ["Spin–orbit coupling is left out, which can move the gradients at and beside Au. In our tests it moved some heavy elements' by next to nothing, and Bi's in Bi₂Se₃ by over half."], "caution": "Some of these results are doubtful; see the notes after them.", "structure": {"cell": {"a": 7.318, "b": 17.349, "c": 2.858}, "sites": [["Cu", "4g", 0.0487, 0.3107, 0], ["Ag", "4g", 0.068, 0.8474, 0], ["Ag", "4g", 0.2055, 0.5742, 0], ["Au", "2b", 0, 0, 0.5], ["Au", "4h", 0.1439, 0.4323, 0.5], ["Au", "4h", 0.2503, 0.2172, 0.5]], "relaxed_in": "r²SCAN", "starting_structure": "a calculated one from the Alexandria database"}, "values": {"sites": {"Au1": {"isomer_shift_mm_per_s": null, "quadrupole_splitting_mm_per_s": 1.11, "Vzz_1e21_V_per_m2": 10.5, "asymmetry": 0.01, "Vzz_axis": "at 75° to its shortest bond (to Au)"}, "Au2": {"isomer_shift_mm_per_s": null, "quadrupole_splitting_mm_per_s": 0.97, "Vzz_1e21_V_per_m2": 8.86, "asymmetry": 0.48, "Vzz_axis": "at 66° to its shortest bond (to Cu)"}, "Au3": {"isomer_shift_mm_per_s": null, "quadrupole_splitting_mm_per_s": -1.44, "Vzz_1e21_V_per_m2": -12.9, "asymmetry": 0.55, "Vzz_axis": "along c (towards a neighbouring Au)"}}}, "ground_state": {"method": "r²SCAN", "program": "dft", "energy_above_hull_meV_per_atom": 22, "magnetic_order": "none"}, "notes_on_the_results": {"notes": ["The parameters are for atoms at rest. Velocities are for the γ ray of 77.3 keV. The splitting has the sign of eQVzz, for the ground level's tabulated quadrupole moment Q of +547 mb (Stone, IAEA, INDC(NDS)-0833, 2021). A site's number counts its element's sites in the structure's order.", "At Au1 the isomer shift comes out as +0.75 mm/s.", "At Au1, a coarser mesh of k-points changes the quadrupole splitting by 0.06 mm/s.", "At Au2 the isomer shift comes out as +1.12 mm/s.", "At Au3 the isomer shift comes out as +1.76 mm/s.", "By Löwdin's projections in the DFT code, Au1's d orbitals hold 9.79 electrons, and dxy + dx²−y² − (dxz + dyz)/2 − dz² is −0.02, with z along the axis of Vzz; Au2's d orbitals hold 9.79 electrons, and dxy + dx²−y² − (dxz + dyz)/2 − dz² is −0.02, with z along the axis of Vzz; Au3's d orbitals hold 9.78 electrons, and dxy + dx²−y² − (dxz + dyz)/2 − dz² is +0.03, with z along the axis of Vzz. These counts move charge from anions to cations, so they compare only between sites with like neighbours, and to about 0.03 electron. A positive imbalance makes Vzz more positive, but uneven p orbitals, which aren't counted, often outweigh it.", "The isomer shift is against a source in Pt, from the density at the nucleus by a straight line that is fitted to the measured shifts of 12 sites. It misses those by nearly a fifth of their range, so the shift isn't given as a value."]}, "run_times": {"this_property": ["r²SCAN single point with electric field gradients (22 atoms, 546 k-points): 1.8 min on 16 vCPUs (Intel Xeon).", "r²SCAN single point with electric field gradients on a coarser k-mesh as a check (22 atoms, 240 k-points): 5.4 min on 4 vCPUs (Intel Xeon).", "r²SCAN single point (22 atoms, 240 k-points): 50 s on 16 vCPUs (Intel Xeon).", "Together these used 64 vCPU-minutes."]}}